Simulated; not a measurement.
{"guest": "N", "face": "C49-TiSi₂(021)", "about": "N on the face and between the atoms under it. That bears on whether it gathers at the face of a growing film of TiSi2, or is buried in it. The face was cut from the crystal with a = 3.54, b = 13.59, c = 3.57 Å, with Si outermost. By rev-vdW-DF2's static energies this ending would take up more Si even at the film's Si-poor limit, so the real face would probably be partly covered.", "coverage": "8 N atoms in the cell, or 9.8 on each nm². One goes under the face while the others stay on their sites.", "method": "Plane-wave PAW DFT in VASP 6.6.1, with its usual datasets at 450 eV. rev-vdW-DF2 made the structures, from the proposals of the learned potential PET-MAD. RPBE, BEEF-vdW and r²SCAN+rVV10 are single points on those, with all lengths scaled to each one's own lattice. The face is an ideal one, in a small cell with no other defect, and energies are electronic unless they say otherwise. The slab is Ti24Si48, 11.8 Å thick with its lowest 24 atoms held, in a cell of 0.81 nm² by 25.3 Å. Its k-mesh is 2×2 shifted for structures and 4×4 shifted for energies, which are extrapolated from a Gaussian smearing of 0.2 eV, and have a dipole correction. The slab's runs have no spin, and each state was tested for a magnet from one start in rev-vdW-DF2. Against rev-vdW-DF2's, lengths are +0.8% in RPBE, -0.1% in BEEF-vdW, -0.4% in r²SCAN+rVV10. A depth is measured from the surface that a ball of radius 4 Å traces as it rolls over the film's nuclei. An atom is on the face where that is negative, shallow down to 2.37 Å, and deep from there to 4.73 Å.", "search": "PET-MAD relaxed 64 layers on the lone atom's sites, and DFT 3 of them. The layer is the lowest whose atoms all stay apart and on the face. It was then lowered by 1 move of a single atom to a better site on the face. The atom that goes under is PET-MAD's most weakly bound, among those whose removal moves no other by over 0.9 Å, if there are any. PET-MAD relaxed 480 starts of that atom, on the face and under it, and found 126 minima that leave the other atoms on their sites. DFT relaxed the lowest few of each zone. A zone's state is the lowest that ended there. Any structure in which whole planes of the film had slid was set aside, even if lower, since these values are for the unfaulted film. PET-MAD then tried 96 bands between near minima, and 48 pushes of the atom. A top is the highest saddle that DFT converged on the lowest route that was found between two states, and was followed down on both sides. A route may begin at any site on the face whose depth is less than −0.8 Å, since moves along the face are taken to be easier. A lower state or route may exist, and a hop this near the face needn't have the bulk's barrier. Last, as a test, each buried state with a film atom over 0.6 Å off its clean site was shaken at random, by about 0.08 Å an atom, and relaxed again. One such shake can miss an unstable state.", "known_errors": ["Our check against measurements, mostly quoted ones, had only lone atoms in pure metals, with no halogen and only two on a lattice site. It added the interstitials' zero-point energies. For the deepest H's energy against the enthalpy of solution in the bulk, in 14 cases (H), rev-vdW-DF2 was off by a mean 0.11 eV (24% of their mean size), and by 21% in the changes between them, which met our mark. The first figure is 42% in RPBE, 52% in BEEF-vdW and 23% in r²SCAN+rVV10. For the face's state against the deepest, beside the enthalpy of segregation, in 15 cases (C, S, Si and H), rev-vdW-DF2 was off by a mean 0.29 eV (23% of their mean size), and by 56% in the changes between them, which missed our mark. The first figure is 25% in RPBE, 25% in BEEF-vdW and 30% in r²SCAN+rVV10. Those on a lattice site were off by 0.70 eV (50%) and 0.75 eV (79%), against measurements that we had marked beforehand as weak.", "For the barriers against measured ones, most of which are of diffusion in the bulk and were set beside the inner hop's, in 15 cases (C, H, N and O), rev-vdW-DF2 was off by a mean 0.24 eV (18% of their mean size), and by 34% in the changes between them, which missed our mark. The first figure is 17% in RPBE, 19% in BEEF-vdW and 19% in r²SCAN+rVV10.", "In random samples, the differences between a case's states and tops moved by a mean 0.01 eV (1% of their mean size) and at most 0.10 eV, in 174 cases, with two more k-points each way in rev-vdW-DF2. Lone atoms' formation energies then moved by a mean 0.01 eV (1% of their mean size) and at most 0.14 eV, in 171 cases. The Bader charges' grid wasn't tested.", "Our DFT code, a second code with its own datasets, differed on the energies between states and tops by a mean 0.02 eV (1% of their mean size) and at most 0.14 eV, in 122 cases, and in r²SCAN+rVV10 by a mean 0.02 eV (1% of their mean size) and at most 0.15 eV, in 122 cases. It didn't repeat the formation energies.", "On lattice sites, a larger slab moved those differences in rev-vdW-DF2 by a mean 0.11 eV (13% of their mean size) and at most 0.53 eV, in 18 cases, and the formation energies by a mean 0.09 eV (5% of their mean size) and at most 0.59 eV, in 20 cases.", "Between the atoms, a larger slab moved those differences in rev-vdW-DF2 by a mean 0.08 eV (4% of their mean size) and at most 0.37 eV, in 9 cases, and the formation energies by a mean 0.05 eV (4% of their mean size) and at most 0.20 eV, in 9 cases.", "With three times the starts, on the same potential, 1 of 119 states and 1 of 15 tops were new or over 0.05 eV lower."], "states": {"on the face": {"mean_formation_energy_eV": {"from": "NH3 less 3/2 H2, in the gas", "rev-vdW-DF2": -0.13, "RPBE": 0.31, "BEEF-vdW": 0.01, "r²SCAN+rVV10": -0.08, "range": "0.44 eV, 332% of their mean size", "signs": "differ"}, "in_rev-vdW-DF2": {"depth_Å": -0.23, "height_over_the_clean_face's_outermost_atoms_Å": 0.1, "nearest_neighbours_Å": {"Si": [1.75], "Ti": [1.89, 2.02]}, "nearest_other_guest_Å": 2.63, "bader_charge_e": -1.63, "largest_move_of_a_film_atom_Å": 1.33, "strain_energy_of_the_film_without_its_guests_on_the_structures_mesh_eV": 6.33, "wavenumbers_cm-1": "270 411 779"}}, "shallow": {"energy_over_that_on_the_face_eV": {"signs": "agree"}, "in_rev-vdW-DF2": {"depth_Å": 0.31, "height_over_the_clean_face's_outermost_atoms_Å": -0.55, "nearest_neighbours_Å": {"Si": [1.83, 1.83], "Ti": [1.98, 2.16]}, "nearest_other_guest_Å": 2.58, "bader_charge_e": -1.92, "largest_move_of_a_film_atom_Å": 1.01, "strain_energy_of_the_film_without_its_guests_on_the_structures_mesh_eV": 5.24, "wavenumbers_cm-1": "338 480 671"}}, "deep": {"energy_over_that_on_the_face_eV": {"signs": "agree"}, "in_rev-vdW-DF2": {"depth_Å": 2.55, "height_over_the_clean_face's_outermost_atoms_Å": -3.06, "nearest_neighbours_Å": {"Si": [1.79, 1.82], "Ti": [2.07, 2.09, 2.21]}, "nearest_other_guest_Å": 3.87, "bader_charge_e": -2.03, "largest_move_of_a_film_atom_Å": 1.21, "strain_energy_of_the_film_without_its_guests_on_the_structures_mesh_eV": 5.92, "wavenumbers_cm-1": "394 538 687"}}}, "barriers": {"rates": "By transition-state theory for one atom, at kT/h over the highest in free energy of the top and the two states, with no tunnelling or count of equivalent paths. Only that atom vibrates, harmonically and as in rev-vdW-DF2, with modes under 50 cm⁻¹ raised to that. At a top it has the two modes across its own motion.", "°C": [200, 300, 400], "from the face to the shallow state": {"route": "PET-MAD's route has 2 saddles, of which DFT tried the highest 2. DFT tried the tops of 2 routes.", "inward": {"no_single_barrier_or_rate": "In rev-vdW-DF2 on the structures' mesh, the route passes a minimum 0.34 eV under this state, at a depth of -0.6 Å, from which it has to climb 0.73 eV. That minimum would hold the atom, and the top's height wouldn't give the time that this way takes."}, "outward": {"rev-vdW-DF2_zero_point_change_to_the_top_eV": -0.03, "rev-vdW-DF2_prefactor_at_300_°C_per_s": "8.3e+12"}}, "from the shallow state to the deep state": "Unknown, which doesn't show that it's high. The search with the potential found no route."}, "doubts": ["Some of these results are doubtful; see the notes after them."], "notes_on_the_results": {"doubts": ["The layer has rebuilt the face, with one of the film's atoms 1.3 Å off its clean site. The film's sites are counted from that form, and other such forms may be lower.", "The state on the face isn't the lowest that was found. A structure with one of the layer's guests under the face lies 0.34 eV lower, in rev-vdW-DF2 on the structures' mesh, and such structures weren't sought for themselves.", "The shallow state has a whole plane of the film shifted sideways by 0.3 Å, so its energy may depend on the slab's size.", "The top before the shallow state may be too high, as another route couldn't be settled in DFT. Its proposed saddle didn't converge.", "The top before the shallow state is mainly a motion of other atoms than the one that goes in, so its prefactors are rough."]}, "run_times": ["rev-vdW-DF2 single points on a crystal at several volumes in VASP (6 atoms): 1,139 s on 16 vCPUs (AMD EPYC).", "RPBE single points on a crystal at several volumes in VASP (6 atoms): 303 s on 16 vCPUs (Intel Xeon).", "BEEF-vdW single points on a crystal at several volumes in VASP (6 atoms): 1,017 s on 16 vCPUs (AMD EPYC).", "r²SCAN+rVV10 single points on a crystal at several volumes in VASP (6 atoms): 1,072 s on 16 vCPUs (AMD EPYC).", "a search with the learned potential PET-MAD, 10 runs (72 to 80 atoms): 38 to 7,472 s each on 16 vCPUs (AMD EPYC, Intel Xeon).", "rev-vdW-DF2 relaxation of a slab in VASP, with the learned potential PET-MAD choosing the steps, 23 runs (72 to 80 atoms): 397 to 2,965 s each on 16 vCPUs (AMD EPYC, Intel Xeon).", "rev-vdW-DF2 single point on a slab in VASP, with Bader's charges by critic2, 8 runs (72 to 80 atoms): 730 to 5,939 s each on 16 vCPUs (AMD EPYC, Intel Xeon).", "RPBE, BEEF-vdW and r²SCAN+rVV10 single points on a slab in VASP, 5 runs (72 to 80 atoms): 4,184 to 5,535 s each on 16 vCPUs (AMD EPYC, Intel Xeon).", "rev-vdW-DF2 test for spin in VASP (72 atoms): 1,034 s on 16 vCPUs (Intel Xeon).", "rev-vdW-DF2 test for spin, force constants of a guest, and single point without it in VASP, 5 runs (80 atoms): 1,812 to 2,363 s each on 16 vCPUs (AMD EPYC, Intel Xeon).", "rev-vdW-DF2 search for a saddle in VASP, with the learned potential PET-MAD choosing the steps, 3 runs (80 atoms): 1,042 to 1,267 s each on 16 vCPUs (AMD EPYC, Intel Xeon).", "rev-vdW-DF2 band between two minima in VASP, with the learned potential PET-MAD choosing the steps (80 atoms): 3,815 s on 32 vCPUs (AMD EPYC).", "rev-vdW-DF2 relaxations from a saddle's two sides in VASP, with the learned potential PET-MAD choosing the steps (80 atoms): 5,393 s on 16 vCPUs (AMD EPYC).", "rev-vdW-DF2 relaxation of a molecule, and its single points in four functionals, in VASP, 2 runs (2 to 4 atoms): 132 to 197 s each on 16 vCPUs (AMD EPYC, Intel Xeon)."]}